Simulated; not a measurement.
{"formula": "C21H14BrClN2", "space_group": "P-1", "property": "refractive index and optical absorption", "method": {"name": "r²SCAN+rVV10 by independent particles, moved to HSE06's gap, without excitons, local fields, phonons or spin–orbit coupling", "program": "dft", "known_error": "In our tests on three crystals of molecules or rare-gas atoms the refractive index was 6 to 9% too high, partly because their relaxed cells are denser than the measured ones."}, "notes": ["Local fields, which are strong in a molecule or a molecular ion, would lower the index most along its bonds, and can halve the birefringence.", "The onsets rest on HSE06's gap, which is too narrow in such crystals, and leave out excitons, which lower a real edge and so take back much of that error, or reverse it. In our two tests, that gap lay 0.3 and 0.4 eV above the measured edge of absorption.", "Coordinates of k are in the reciprocal axes of the conventional cell.", "The remaining notes are on the crystal's structure and ground state.", "In a crystal of molecules, the gap in r²SCAN+rVV10 was typically 35 to 45% narrower than by G₀W₀ in our tests."], "structure": {"cell": {"a": 5.809, "b": 8.802, "c": 16.182, "alpha": 85.43, "beta": 85.9, "gamma": 87.03}, "sites": [["C", "2i", 0.0049, 0.2645, 0.3325], ["C", "2i", 0.026, 0.6347, 0.2248], ["C", "2i", 0.0442, 0.0752, 0.851], ["C", "2i", 0.0648, 0.6368, 0.7327], ["C", "2i", 0.1664, 0.8447, 0.1353], ["C", "2i", 0.1757, 0.3395, 0.3689], ["C", "2i", 0.1865, 0.2877, 0.762], ["C", "2i", 0.19, 0.6022, 0.8778], ["C", "2i", 0.2029, 0.6991, 0.1734], ["C", "2i", 0.2205, 0.142, 0.8], ["C", "2i", 0.2253, 0.6608, 0.7952], ["C", "2i", 0.2276, 0.1691, 0.4968], ["C", "2i", 0.3092, 0.2844, 0.4392], ["C", "2i", 0.3352, 0.6365, 0.9375], ["C", "2i", 0.3536, 0.1161, 0.5635], ["C", "2i", 0.352, 0.7053, 0.4825], ["C", "2i", 0.413, 0.7529, 0.7735], ["C", "2i", 0.4392, 0.2132, 0.1676], ["C", "2i", 0.4362, 0.8213, 0.4272], ["C", "2i", 0.4813, 0.2709, 0.0858], ["C", "2i", 0.4795, 0.6538, 0.5493], ["H", "2i", 0.0509, 0.8496, 0.6519], ["H", "2i", 0.0446, 0.5322, 0.8965], ["H", "2i", 0.0719, 0.9614, 0.8807], ["H", "2i", 0.0626, 0.1214, 0.4896], ["H", "2i", 0.1906, 0.6555, 0.4728], ["H", "2i", 0.3028, 0.8957, 0.0947], ["H", "2i", 0.3031, 0.5937, 1.0017], ["H", "2i", 0.322, 0.3402, 0.7215], ["H", "2i", 0.2911, 0.0265, 0.6079], ["H", "2i", 0.2942, 0.1422, 0.1853], ["H", "2i", 0.3671, 0.636, 0.1644], ["H", "2i", 0.3851, 0.0808, 0.7896], ["H", "2i", 0.4154, 0.564, 0.5932], ["H", "2i", 0.4448, 0.7981, 0.7097], ["N", "2i", 0.0638, 0.4891, 0.2677], ["N", "2i", 0.2101, 0.4768, 0.3294], ["Br", "2i", 0.2896, 0.2184, 0.0029], ["Cl", "2i", 0.2735, 0.8916, 0.3454]], "relaxed_in": "r²SCAN+rVV10", "starting_structure": "a measured one from the Crystallography Open Database"}, "values": {"refractive_index_at_long_wavelengths": 1.88, "electronic_permittivity": 3.52, "refractive_index_at_589_nm": 1.95, "refractive_index_at_589_nm_by_polarisation": {"at 48° from b": 1.66, "at 43° from b": 1.99, "at 37° from c": 2.15}, "birefringence_at_long_wavelengths": 0.416, "birefringence_at_589_nm": 0.49, "abbe_number": 17, "onset_of_direct_absorption_at_1_per_μm_eV": 4.09, "onset_above_band_gap_eV": 0.07, "onset_of_direct_absorption_at_10_per_μm_eV": 4.13, "direct_absorption_at_589_nm_per_μm": 0, "efficiency_of_an_ideal_solar_cell_0.5_μm_thick_by_direct_absorption_percent": 0.0}, "ground_state": {"method": "r²SCAN+rVV10", "program": "dft", "energy_above_hull_meV_per_atom": 283, "magnetic_order": "none"}, "notes_on_the_results": {"notes": ["Every transition is moved up by 0.72 eV, which makes the least direct gap 4.09 eV, as in HSE06. The band gap in HSE06 is 4.02 eV, and without phonons nothing is absorbed between the two.", "The transition across r²SCAN+rVV10's least direct gap, at a point near k = (−0.3, 0.33, 0.43), is weak: its Kane energy 2|p|²/m is 0.11 eV, as a mean over polarisations. The first transition at that point whose mean Kane energy is 1 eV or more lies 0.40 eV higher. But absorption is strong just above that gap, so the transition across the least direct gap doesn't describe the edge.", "Some polarisation reaches 1 per μm at 4.09 eV, and at 4.31 eV all of them do, a spread of 0.22 eV. The first polarisation lies at 15° from b and the last at 45° from c, 78° apart.", "Up to 11 eV, the mean ε₂, smoothed by 0.1 eV, has peaks of 7.4 at 4.6 eV, 4.7 at 5.9 eV and 1.2 at 8.1 eV.", "The remaining notes are on the crystal's structure and ground state.", "Its volume ends 7% smaller than in the measured structure from which it began. The calculation leaves out thermal and zero-point expansion."]}, "run_times": {"this_property": ["HSE06 single point with band energies (78 atoms, 8 k-points, bands at 7 k-points): 69 s on 32 vCPUs (Intel Xeon).", "r²SCAN+rVV10 single point with independent-particle optics (78 atoms, 24 k-points, 12-point k-mesh for the optics, 316 bands, k·p interpolation between the k-points): 61 s on 16 vCPUs (Intel Xeon).", "r²SCAN+rVV10 single point with independent-particle optics (78 atoms, 24 k-points, 1 k-point for the optics, 111 empty bands): 60 s on 16 vCPUs (Intel Xeon).", "Together these used 69 vCPU-minutes."]}}